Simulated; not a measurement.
{"property": "core-level binding energies and their shifts (XPS)", "surface": "bare Cu(111)", "species": "MeSO3H (methanesulfonic acid), adsorbed whole. 1 of its O is bonded to 1 Cu of the surface.", "structure_from": "r²SCAN+rVV10 in our DFT code relaxed it, after a search with a learned potential. It's the lowest structure found in which the adsorbate stays whole, and its reactions, which may lead lower, weren't searched for. In that functional it lies at -0.71 eV from the clean slab and the free adsorbate.", "series": ["Core levels after adsorption of MeSO3H on the close-packed faces of bare metals, changing the metal", "Core levels after adsorption of MeSO3H on the metals, nitrides and oxides that meet in selective deposition, changing the surface"], "slab": "The slab was cut from the bulk crystal, with 4 atomic layers. The lowest 2 are held at the bulk's places. Here its cell has 64 Cu, C, S, 3 O and 4 H in all, on 0.88 nm², which makes 1.14 of the added species per nm².", "definition": "A binding energy is the energy that takes one electron out of that atom's core shell, with the other electrons relaxed and the nuclei held, as in the main line of an X-ray photoelectron spectrum (XPS). It counts from the Fermi level. For a shift from a gas, the clean face's work function is added. A shift is this line less the other, so that a positive one is a higher binding energy. Its initial-state part is the change in the depth of the shell's Kohn–Sham level without a hole, and its final-state part is the rest, which is negative where the hole is better screened. Satellites, multiplets and vibrations are left out.", "method": "Plane-wave PAW DFT in VASP 6.6.1, in r²SCAN, RPBE and PBEsol, all on that one structure, with a cutoff of 450 eV, real-space projectors, Gaussian smearing of 0.15 eV, a shifted 4×4 mesh, and the Coulomb kernel cut off across the vacuum. The PAW files are Cu, C, S_GW, O and H. Each energy is the difference of two self-consistent total energies, with and without the hole (ΔSCF). The hole is spherical and has no spin, and the rest of the core is frozen. The runs have no spin. The electron goes to the Fermi level. Our own classical correction, for a charge and its mirror image with the calculated dipole, takes out the repulsion of the hole's periodic images. Charges are Bader's, from critic2, and count the hole's own. They're only a rough guide to a shift, since a hole makes its atom's basin swell, and the border between two atoms of one element moves easily. So a species' gain of Bader electrons overstates what the hole draws from the slab, most of all where its atom is bonded to the surface. A bond here is a distance within about 0.4 Å of the sum of two covalent radii.", "scale": "The calculation gives only differences, so each functional is made to match one measured line of each element, which no shift depends on: O 1s at 539.9 eV in H2O gas (as given by Ozaki et al., 2016); S 2p3/2 at 170.2 eV in H2S gas (as given by Jolly, 1980); C 1s at 290.84 eV in CH4 gas (as given by Wang and Chong, 2025); Cu 2p3/2 at 932.7 eV from the Fermi level in copper (as given by the X-Ray Data Booklet).", "known_errors": "Our lab check was on faces of metals, clean and with atoms or small molecules. r²SCAN missed 19 measured shifts of the substrate's own top atoms by 0.07 eV on average, or 20% of their mean size (RPBE by 0.06 eV and PBEsol by 0.06 eV), and by 0.1 at most, and had the right sign in 15 of the 15 of 0.2 eV or more. It missed 34 binding energies by 0.20 eV on average, or 0.05% (RPBE by 0.26 eV and PBEsol by 0.27 eV), and by 0.7 at most. In a change of those from one species or surface to another it missed by 0.29 eV, or 23% of the changes' mean size. That met our own marks. It had no case like this one, with such a species on this sort of substrate, so these values' errors may be larger. On the molecules by which we chose the PAW files, r²SCAN's shifts differed on average from those of all-electron PySCF, whose whole core relaxes, by 0.03 eV for O (2%; 8 molecules; 0.05 eV in the final-state part alone), 0.29 eV for S (6%; 6 molecules; 0.05 eV in the final-state part alone), 0.05 eV for C (1%; 10 molecules; 0.03 eV in the final-state part alone) and 0.09 eV for Cu (16%; 3 molecules; 0.10 eV in the final-state part alone). In tests on Al, Cu or Ru, a line moved by 0.02 eV on average and 0.07 at most with the holes twice as far apart, at the same coverage (6 holes, in PBEsol); by 0.01 eV on average and 0.02 at most with a finer k-mesh (6 holes, in PBEsol); by 0.04 eV on average and 0.14 at most with a cutoff of 600 eV and exact projectors (6 holes, in r²SCAN). At the top of a tall species the holes' distance moved one by 0.11 eV. No thicker slab of a metal was tested. No shift of a surface species from a free molecule was checked against measurements, and such a one also has the error of the face's vacuum level. The lines are for this coverage, and include the field of the species in the other cells. In three PBEsol tests outside metals, a quarter of the coverage moved a line by 0.14 to 0.37 eV, or 14 to 27% of the species' change to the vacuum level. A line also depends on its structure: bonds 0.02 Å shorter moved one molecule's Hf 4f by 0.22 eV.", "substrate": {"about": "Its own lines are of a hole in a supercell of 64 atoms of the bulk crystal, at the slab's calculated lattice. The scales' crystals have lattices of their own, so even a pure metal's line can differ a little from the one that sets its scale.", "binding_energy_eV": {"Cu 2p3/2": {"r²SCAN": 932.8, "RPBE": 932.81, "PBEsol": 932.81}}, "clean_face's_work_function_eV": {"r²SCAN": 4.85, "RPBE": 4.61, "PBEsol": 4.92}, "work_function_with_the_species_in_r²SCAN_eV": 4.92}, "lines": [{"line": "O 1s", "atom": "O1", "which_is": "O in MeSO3H, bonded to S, and to Cu of the surface", "atoms_like_it_with_itself": 1, "bond_lengths_ang": {"S": [1.46], "surface Cu": [2.14]}, "height_over_the_clean_face's_outermost_heavy_atom_ang": 2.2, "binding_energy_eV": {"r²SCAN": 532.19, "RPBE": 532.13, "PBEsol": 532.15}, "shifts": [{"from": "free MeSO3H's O bonded to S", "eV": {"r²SCAN": -1.35, "RPBE": -1.54, "PBEsol": -1.4}, "initial-state_part_in_r²SCAN_eV": 1.12, "final-state_part_in_r²SCAN_eV": -2.47}], "in_r²SCAN": {"bader_charge_without_and_with_the_hole_e": [-1.35, -0.78], "species'_gain_of_bader_electrons_with_the_hole": 0.3, "correction_for_the_hole's_images_already_included_eV": -0.12}}, {"line": "S 2p3/2", "atom": "S2", "which_is": "S in MeSO3H, bonded to 3 O and C", "atoms_like_it_with_itself": 1, "bond_lengths_ang": {"O": [1.42, 1.46, 1.58], "C": [1.76]}, "height_over_the_clean_face's_outermost_heavy_atom_ang": 3.4, "binding_energy_eV": {"r²SCAN": 168.6, "RPBE": 168.34, "PBEsol": 168.14}, "shifts": [{"from": "free MeSO3H's S bonded to 3 O and C", "eV": {"r²SCAN": -1.41, "RPBE": -1.58, "PBEsol": -1.48}, "initial-state_part_in_r²SCAN_eV": 0.73, "final-state_part_in_r²SCAN_eV": -2.14}], "in_r²SCAN": {"bader_charge_without_and_with_the_hole_e": [3.15, 2.27], "species'_gain_of_bader_electrons_with_the_hole": 0.42, "correction_for_the_hole's_images_already_included_eV": -0.14}}, {"line": "C 1s", "atom": "C3", "which_is": "C in MeSO3H, bonded to 3 H and S", "atoms_like_it_with_itself": 1, "bond_lengths_ang": {"H": [1.09, 1.09, 1.09], "S": [1.76]}, "height_over_the_clean_face's_outermost_heavy_atom_ang": 3.5, "binding_energy_eV": {"r²SCAN": 285.68, "RPBE": 285.67, "PBEsol": 285.54}, "shifts": [{"from": "free MeSO3H's C bonded to 3 H and S", "eV": {"r²SCAN": -1.6, "RPBE": -1.73, "PBEsol": -1.64}, "initial-state_part_in_r²SCAN_eV": 0.36, "final-state_part_in_r²SCAN_eV": -1.96}], "in_r²SCAN": {"bader_charge_without_and_with_the_hole_e": [-0.22, -1.2], "species'_gain_of_bader_electrons_with_the_hole": 0.34, "correction_for_the_hole's_images_already_included_eV": -0.2}}, {"line": "O 1s", "atom": "O4", "which_is": "O in MeSO3H, bonded to H and S", "atoms_like_it_with_itself": 1, "bond_lengths_ang": {"H": [0.99], "S": [1.58]}, "height_over_the_clean_face's_outermost_heavy_atom_ang": 3.1, "binding_energy_eV": {"r²SCAN": 533.25, "RPBE": 533.16, "PBEsol": 533.12}, "shifts": [{"from": "free MeSO3H's O bonded to H and S", "eV": {"r²SCAN": -2.2, "RPBE": -2.34, "PBEsol": -2.21}, "initial-state_part_in_r²SCAN_eV": 0.42, "final-state_part_in_r²SCAN_eV": -2.62}], "in_r²SCAN": {"bader_charge_without_and_with_the_hole_e": [-1.31, -0.85], "species'_gain_of_bader_electrons_with_the_hole": 0.49, "correction_for_the_hole's_images_already_included_eV": -0.12}}, {"line": "O 1s", "atom": "O5", "which_is": "O in MeSO3H, bonded to S", "atoms_like_it_with_itself": 1, "bond_lengths_ang": {"S": [1.42]}, "height_over_the_clean_face's_outermost_heavy_atom_ang": 4.6, "binding_energy_eV": {"r²SCAN": 532.27, "RPBE": 532.23, "PBEsol": 532.2}, "shifts": [{"from": "free MeSO3H's O bonded to S (the one at 538.48 eV in r²SCAN, 1.43 Å from its heavy neighbour)", "eV": {"r²SCAN": -1.36, "RPBE": -1.53, "PBEsol": -1.44}, "initial-state_part_in_r²SCAN_eV": 0.49, "final-state_part_in_r²SCAN_eV": -1.85}], "in_r²SCAN": {"bader_charge_without_and_with_the_hole_e": [-1.3, -0.76], "species'_gain_of_bader_electrons_with_the_hole": 0.4, "correction_for_the_hole's_images_already_included_eV": -0.27}}, {"line": "Cu 2p3/2", "atom": "Cu6", "which_is": "surface Cu bonded to 9 Cu, and to O of the species", "atoms_like_it_with_itself": 1, "bond_lengths_ang": {"Cu": "2.54 to 2.56", "species O": [2.14]}, "height_over_the_clean_face's_outermost_heavy_atom_ang": 0.1, "binding_energy_eV": {"r²SCAN": 932.42, "RPBE": 932.42, "PBEsol": 932.42}, "shifts": [{"from": "the substrate's own line", "eV": {"r²SCAN": -0.38, "RPBE": -0.39, "PBEsol": -0.39}, "initial-state_part_in_r²SCAN_eV": -0.39, "final-state_part_in_r²SCAN_eV": 0.01}], "in_r²SCAN": {"bader_charge_without_and_with_the_hole_e": [0.17, 0.67], "correction_for_the_hole's_images_already_included_eV": 0.0}}], "agreement_of_the_functionals": {"shifts_whose_sign_they_agree_on": 6, "shifts_whose_sign_they_disagree_on": 0, "their_mean_span": "0.13 eV, or 10% of the shifts' mean size"}, "clean_face's_top_atoms'_binding_energies_in_r²SCAN_eV": ["Cu bonded to 9 Cu, 0.0 Å deep: 932.48", "Cu bonded to 12 Cu, 2.0 Å deep: 932.77"], "structure": {"about": "In Å, with z along the outward normal. The atoms with lines are numbered, and the rest of the species and the slab's nearest atoms follow.", "cell_ang": [[10.07, 0.0, 0.0], [-5.035, 8.721, 0.0], [0.0, 0.0, 21.0]], "atoms": ["O1 0.00 0.00 0.00", "S2 -0.89 -0.07 1.15", "C3 -1.70 1.49 1.31", "O4 -2.06 -1.07 0.84", "O5 -0.33 -0.46 2.40", "Cu6 -0.22 0.03 -2.12", "H -2.21 1.71 0.37", "H -0.94 2.23 1.52", "H -2.41 1.42 2.13", "H -2.27 -1.08 -0.13", "Cu -2.75 0.03 -2.26", "Cu -1.49 -2.16 -2.25", "Cu 1.06 -2.16 -2.24", "Cu -1.48 2.23 -2.25", "Cu 1.05 2.23 -2.24", "Cu -1.45 0.75 -4.24", "Cu 2.33 0.03 -2.24", "Cu -0.20 -1.41 -4.24", "Cu 1.04 0.75 -4.23", "Cu -3.99 -2.14 -2.22", "Cu -3.99 2.21 -2.24"]}, "run_times": ["the ground state of a slab in VASP, in PBEsol and then RPBE and then r²SCAN (73 atoms): 1,864 s on 16 vCPUs (Intel Xeon).", "a core hole of a slab in VASP, in PBEsol and then RPBE and then r²SCAN, 6 runs (73 atoms): 1,598 to 2,693 s each on 16 vCPUs (AMD EPYC, Intel Xeon)."]}